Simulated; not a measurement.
{"formula": "Ba3Zn2Ge4", "space_group": "C2/m", "property": "Bader charges", "method": {"name": "r²SCAN, with Bader's analysis of the density", "program": "our DFT code", "known_error": "In our tests on over 100 crystals, our DFT code's and VASP's mean charges of an element differed by 0.01 e in the median, and by about 0.3 e at most, in perchlorates, where our DFT code's match a calculation with all the electrons."}, "notes": ["Sites are numbered by element in the order of the structure's list, and are given only where an element's atoms differ by 0.05 e or more.", "A Bader charge is not an oxidation state: in a salt it's usually smaller, and in an alloy it also counts how the atoms share the space.", "Our own script averages the atoms' charges, and gives any maximum of the density on a bond between two like atoms of a non-metal or metalloid to those atoms.", "Electrons between the atoms, as in an electride, count as an atom's unless the density has a maximum there."], "values": {"mean_charges_e": {"Ba": 1.24, "Zn": -0.09, "Ge": -0.88}, "charges_of_unlike_sites_e": {"Ge1": -0.95, "Ge2": -0.81}, "mean_basin_volumes_Å3": {"Ba": 28.7, "Zn": 21.0, "Ge": 29.8}}, "structure": {"cell": {"a": 12.518, "b": 4.378, "c": 9.037, "beta": 92.9}, "sites": [["Ba", "2a", 0, 0, 0], ["Ba", "4i", 0.3389, 0, 0.3286], ["Zn", "4i", 0.3865, 0, 0.7127], ["Ge", "4i", 0.061, 0, 0.3895], ["Ge", "4i", 0.2876, 0, 0.9451]], "relaxed_in": "r²SCAN", "starting_structure": "a calculated one from the Alexandria database"}, "ground_state": {"method": "r²SCAN", "program": "our DFT code", "energy_above_hull_meV_per_atom": 0, "magnetic_order": "none"}, "run_times": {"this_property": ["Our DFT code, r²SCAN single point with Bader charges (9 atoms, 384 k-points): 14 s on 16 vCPUs (AMD EPYC)."]}}